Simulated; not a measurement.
{"material": "amorphous SiO₂/largely crystalline HfO₂ with an oxide layer of 50% Ga and 50% Sn", "family": "dipole layers between amorphous silica and largely crystalline hafnia", "design": {"dopant": "Sn", "codopant": "Ga", "share": 50}, "added_cations_1e14_per_cm2": {"Ga": 3.63, "Sn": 3.63}, "method": "Learned potentials made this structure. NEP89 quenched the two films, and PET-MAD relaxed them, and then, with every mass set to 25 u, melted the middle of the stack at 5000 K, held it at 3200 K for 4.5 ps, cooled it to 1400 K in 9 ps and then to 100 K, and relaxed it. r²SCAN at 500 eV (PAW, Γ point, dipole correction) then relaxed it for up to 12 steps, towards 0.12 eV/Å. Atoms tagged 0 stayed where the potentials put them, and those tagged 2 moved as one body. The undoped stacks' and crystalline oxides' values were calculated beforehand in the DFT code, with the same PAW files. A threshold shift is the vacuum step of a blank, which is the same stack with a layer of HfO₂, less this stack's.", "check_against_measurements": "This method missed its check: for six elements, differences between mean shifts were 0.32 V off, where 0.25 was allowed and predicting no change gives 0.44. That supports a large change's direction, and not its size. The other quantities are unchecked. No measured shift was compared for Ga. No measured shift was compared for Sn.", "limits": "There is no silicon channel, gate metal or fixed charge, and the layer was put at the interface by hand. The potentials have no explicit long-range electrostatics. PET-MAD's energies favour large dipoles more than r²SCAN's do, so it probably exaggerates differences between layers. The slab's free faces can set its gap. The melt's height is fixed by an assumed volume for each oxide, which the added thickness mostly repeats.", "note": "This is one small glass. Its step scatters from glass to glass by 0.6 to 1.2 V, depending on the layer, so only the mean of many is a prediction. A state's shares are as the DFT code divides it among the atoms, and another division would give other shares.", "zero_of_the_shifts": "The blank only adds HfO₂ to HfO₂, which should shift nothing, yet its vacuum step lies 0.26 ± 0.05 V from that of the stack with no layer, for an unknown cause. So the zero of these shifts is unsure by about that much, and those from the blank were mostly more negative than the measured ones.", "threshold_shift_of_all_cells_V": {"mean": 0.035, "standard_error": 0.071, "cells": 122, "mean_from_the_stack_with_no_layer": 0.296}, "r2SCAN": {"vacuum_step_hafnia_less_silica_eV": 0.755, "slab_gap_eV": 1.339, "highest_filled_state_shares": {"Si": 0.0, "O": 0.95, "Hf": 0.05, "Sn": 0.0, "Ga": 0.0}, "lowest_empty_state_shares": {"Si": 0.04, "O": 0.55, "Hf": 0.01, "Sn": 0.39, "Ga": 0.02}, "threshold_shift_V": -1.151, "largest_force_left_eV_per_angstrom": 1.864, "dopants": {"Ga": {"effective_coordination_number": 4.29, "oxygen_bond_angstrom": 1.89, "share_of_its_oxygens_on_Si": 0.47, "share_of_its_oxygens_on_Hf": 0.6}, "Sn": {"effective_coordination_number": 4.73, "oxygen_bond_angstrom": 2.015, "share_of_its_oxygens_on_Si": 0.35, "share_of_its_oxygens_on_Hf": 0.65}}, "Si_O_Si_bridges": 38, "oxygens_on_one_Si": 20, "O_O_bonds": 0}, "structure_from_the_learned_potentials": {"cell_angstrom": [10.5, 10.5, 30.0], "elements": "Si O O Si Si Si Si O O Si Si O Si O O O O O O Si O O Si O O O O Si O Si O Si O O O O O O Si O O O Si O Si O Si Si O Si O Si Si O O Si O O O O O O O Si O Si O O O O O O O O O O Hf O O O O O O Hf Hf O Hf Hf Hf Hf O Hf O O Hf Hf Hf O O O O O O Hf Hf O O O O O O O Hf O O Hf O O O O O Hf O Hf O O O O O O O Hf O Hf O Hf Hf O O O Hf O Hf Hf O O Sn Ga O Sn Ga O Sn O Ga O Sn Ga O O O O O O O O", "tags": "1110011111001010100011011001101010001010101110000111001010011011011101011112112112111111121112112111212211211121221112212111221212211211211122111111111111111111111111", "positions_angstrom": [[2.293, 4.568, 15.967], [4.625, 4.983, 10.356], [4.238, 7.416, 11.097], [3.596, 3.694, 6.631], [5.059, 10.08, 8.45], [9.44, 3.588, 12.032], [4.641, 5.178, 14.036], [8.661, 7.317, 14.601], [7.962, 4.991, 15.821], [2.341, 7.668, 16.725], [6.963, 6.134, 8.218], [6.933, 4.547, 8.508], [9.854, 9.5, 11.029], [4.485, 0.013, 5.24], [2.875, 8.117, 13.732], [4.47, 0.942, 7.754], [0.754, 8.947, 11.584], [0.477, 1.61, 7.898], [4.698, 9.013, 7.303], [1.615, 8.083, 7.089], [3.915, 7.868, 16.35], [10.34, 5.87, 9.327], [4.222, 6.594, 6.583], [0.21, 4.404, 11.458], [8.359, 3.441, 10.752], [10.227, 4.294, 7.24], [6.672, 10.283, 8.617], [5.02, 8.809, 11.138], [0.914, 0.352, 14.027], [5.058, 1.201, 6.237], [6.637, 8.831, 11.0], [3.952, 9.093, 5.839], [10.02, 10.487, 9.732], [4.401, 7.62, 5.303], [2.312, 8.982, 5.88], [0.42, 6.954, 7.017], [1.205, 4.044, 14.963], [8.428, 6.353, 7.515], [4.467, 3.504, 9.724], [5.656, 6.439, 7.326], [5.922, 4.195, 13.806], [4.059, 3.789, 8.178], [3.519, 1.854, 12.085], [3.49, 2.593, 10.612], [7.368, 3.303, 9.47], [4.502, 2.638, 5.786], [7.608, 0.792, 7.718], [0.862, 3.185, 7.715], [8.03, 2.126, 8.59], [7.63, 7.547, 10.871], [5.064, 1.792, 12.658], [0.919, 4.976, 10.155], [9.959, 5.845, 7.756], [2.048, 3.235, 6.614], [7.516, 6.574, 12.097], [10.395, 0.1, 8.151], [6.922, 6.925, 9.565], [1.39, 3.783, 9.141], [3.802, 5.15, 5.982], [4.467, 9.697, 9.884], [4.379, 10.33, 15.028], [8.996, 0.065, 7.289], [2.23, 3.885, 17.482], [3.655, 5.92, 11.238], [0.916, 9.347, 7.89], [8.61, 5.293, 17.257], [5.905, 2.756, 9.908], [5.507, 6.552, 14.233], [6.688, 1.162, 6.402], [2.169, 5.874, 10.621], [2.917, 7.122, 7.498], [8.726, 4.359, 13.21], [3.829, 10.372, 20.828], [9.192, 2.359, 20.011], [8.791, 9.96, 20.126], [6.582, 0.396, 24.76], [7.608, 5.774, 13.969], [9.306, 10.092, 15.22], [8.512, 6.173, 23.12], [10.436, 6.163, 19.705], [2.305, 1.434, 15.97], [9.776, 4.132, 22.378], [10.124, 1.953, 15.28], [1.521, 5.435, 18.711], [9.388, 8.092, 19.072], [5.76, 3.956, 20.162], [2.399, 2.138, 18.91], [4.888, 6.694, 20.165], [0.016, 2.495, 21.378], [5.11, 5.973, 23.629], [1.378, 0.952, 20.488], [5.49, 2.478, 21.582], [4.406, 8.525, 19.16], [3.422, 9.564, 23.588], [5.678, 10.119, 19.998], [10.194, 6.071, 21.788], [7.449, 7.751, 22.414], [0.324, 1.617, 17.84], [10.117, 2.241, 12.677], [4.283, 2.416, 18.148], [6.494, 4.974, 24.603], [9.887, 9.635, 17.674], [0.214, 7.674, 22.884], [5.342, 10.015, 23.569], [2.491, 9.249, 19.669], [6.307, 8.42, 20.819], [7.256, 2.839, 22.67], [6.402, 1.543, 19.771], [2.658, 2.662, 13.146], [3.235, 7.789, 21.172], [1.834, 2.636, 22.504], [0.588, 8.778, 20.129], [2.586, 0.708, 22.332], [5.908, 8.043, 23.74], [9.104, 6.878, 17.375], [0.721, 0.186, 16.219], [3.224, 5.431, 19.847], [6.228, 0.428, 21.952], [4.468, 4.26, 22.606], [8.11, 1.994, 17.482], [3.356, 6.704, 24.132], [2.778, 4.169, 21.568], [1.287, 3.69, 19.981], [4.213, 0.963, 16.617], [8.391, 9.43, 23.031], [9.735, 0.964, 22.475], [5.655, 6.473, 18.382], [8.747, 2.56, 24.709], [3.78, 4.734, 15.335], [1.683, 5.799, 22.097], [4.302, 1.45, 23.156], [8.464, 8.538, 16.08], [1.446, 8.801, 16.053], [8.024, 1.089, 23.59], [3.585, 2.473, 20.631], [10.023, 9.473, 21.819], [8.148, 4.216, 23.805], [5.986, 6.221, 21.849], [2.616, 0.151, 18.192], [8.913, 7.612, 21.001], [2.306, 7.832, 22.887], [1.301, 9.763, 22.636], [6.286, 3.097, 18.478], [4.721, 8.546, 14.397], [1.866, 6.093, 16.509], [10.069, 4.509, 17.41], [9.109, 0.839, 18.777], [6.008, 2.372, 14.206], [2.899, 0.395, 11.78], [1.982, 9.62, 12.924], [9.7, 2.83, 16.818], [7.477, 1.398, 13.609], [5.632, 8.266, 17.52], [4.994, 9.44, 12.607], [1.17, 2.4, 14.128], [2.071, 7.58, 18.347], [6.888, 0.734, 11.721], [9.297, 0.824, 13.775], [6.469, 8.572, 15.708], [9.058, 8.178, 10.517], [7.619, 4.63, 18.33], [3.672, 5.388, 12.76], [8.974, 10.259, 12.18], [5.436, 10.317, 17.851], [7.55, 8.674, 18.156], [5.586, 2.256, 15.942]]}, "structure_after_r2SCAN": {"cell_angstrom": [10.5, 10.5, 30.0], "elements": "Si O O Si Si Si Si O O Si Si O Si O O O O O O Si O O Si O O O O Si O Si O Si O O O O O O Si O O O Si O Si O Si Si O Si O Si Si O O Si O O O O O O O Si O Si O O O O O O O O O O Hf O O O O O O Hf Hf O Hf Hf Hf Hf O Hf O O Hf Hf Hf O O O O O O Hf Hf O O O O O O O Hf O O Hf O O O O O Hf O Hf O O O O O O O Hf O Hf O Hf Hf O O O Hf O Hf Hf O O Sn Ga O Sn Ga O Sn O Ga O Sn Ga O O O O O O O O", "tags": "1110011111001010100011011001101010001010101110000111001010011011011101011112112112111111121112112111212211211121221112212111221212211211211122111111111111111111111111", "positions_angstrom": [[1.912, 5.003, 15.973], [4.558, 4.9, 10.472], [4.218, 7.418, 11.1], [3.596, 3.694, 6.631], [5.059, 10.08, 8.45], [9.297, 3.812, 11.986], [4.359, 5.432, 14.131], [8.074, 7.657, 14.633], [7.925, 5.093, 15.749], [1.811, 8.078, 16.66], [6.963, 6.134, 8.218], [6.933, 4.547, 8.508], [9.615, 9.715, 11.082], [4.485, 0.013, 5.24], [2.674, 8.222, 13.551], [4.47, 0.942, 7.754], [0.32, 9.369, 12.014], [0.477, 1.61, 7.898], [4.698, 9.013, 7.303], [1.615, 8.083, 7.089], [3.428, 8.204, 16.394], [10.31, 5.895, 9.324], [4.222, 6.594, 6.583], [0.151, 4.525, 11.46], [8.276, 3.61, 10.697], [10.227, 4.294, 7.24], [6.672, 10.283, 8.617], [4.842, 8.856, 11.123], [0.638, 0.783, 14.124], [5.058, 1.201, 6.237], [6.486, 9.047, 10.898], [3.952, 9.093, 5.839], [9.981, 10.518, 9.731], [4.401, 7.62, 5.303], [2.312, 8.982, 5.88], [0.42, 6.954, 7.017], [0.992, 4.408, 14.832], [8.428, 6.353, 7.515], [4.424, 3.461, 9.725], [5.656, 6.439, 7.326], [5.636, 4.431, 13.82], [4.059, 3.789, 8.178], [3.351, 1.833, 12.025], [3.398, 2.518, 10.545], [7.318, 3.292, 9.452], [4.502, 2.638, 5.786], [7.608, 0.792, 7.718], [0.862, 3.185, 7.715], [8.03, 2.126, 8.59], [7.475, 7.678, 10.855], [5.009, 1.739, 12.474], [0.891, 4.992, 10.13], [9.959, 5.845, 7.756], [2.048, 3.235, 6.614], [7.138, 6.797, 12.106], [10.395, 0.1, 8.151], [6.885, 7.031, 9.516], [1.39, 3.783, 9.141], [3.802, 5.15, 5.982], [4.346, 9.768, 9.875], [3.616, 10.566, 14.897], [8.996, 0.065, 7.289], [1.734, 4.38, 17.488], [3.577, 5.925, 11.247], [0.916, 9.347, 7.89], [8.196, 5.708, 17.256], [5.867, 2.699, 9.901], [5.241, 6.787, 14.351], [6.688, 1.162, 6.402], [2.145, 5.921, 10.528], [2.917, 7.122, 7.498], [8.534, 4.664, 13.085], [3.022, 10.985, 20.732], [8.447, 2.956, 19.943], [8.173, 10.511, 20.029], [5.805, 0.996, 24.743], [7.348, 5.972, 13.97], [8.962, 10.41, 15.126], [7.735, 6.773, 23.103], [9.742, 6.706, 19.707], [1.866, 1.972, 15.955], [8.999, 4.732, 22.362], [9.761, 2.373, 15.276], [0.772, 5.894, 18.671], [8.832, 8.566, 19.08], [5.05, 4.59, 20.162], [1.766, 2.652, 18.908], [4.126, 7.222, 20.182], [-0.766, 3.095, 21.368], [4.333, 6.573, 23.612], [0.613, 1.573, 20.446], [4.715, 3.088, 21.634], [3.693, 9.041, 19.102], [2.646, 10.164, 23.571], [4.912, 10.739, 20.031], [9.413, 6.667, 21.803], [6.672, 8.351, 22.397], [-0.239, 2.151, 17.803], [9.857, 2.433, 12.598], [3.732, 2.797, 18.059], [5.718, 5.574, 24.586], [9.413, 10.076, 17.634], [-0.562, 8.274, 22.867], [4.565, 10.615, 23.552], [1.798, 9.71, 19.621], [5.583, 9.05, 20.77], [6.479, 3.439, 22.653], [5.69, 2.138, 19.823], [2.673, 2.719, 13.161], [2.525, 8.374, 21.168], [1.057, 3.236, 22.488], [-0.065, 9.292, 20.183], [1.81, 1.308, 22.315], [5.131, 8.643, 23.723], [8.659, 7.292, 17.293], [0.286, 0.615, 16.339], [2.484, 6.0, 19.837], [5.451, 1.028, 21.935], [3.691, 4.86, 22.589], [7.558, 2.451, 17.371], [2.579, 7.304, 24.115], [1.988, 4.778, 21.567], [0.589, 4.233, 19.937], [3.713, 1.338, 16.56], [7.614, 10.03, 23.014], [8.958, 1.564, 22.458], [5.044, 6.976, 18.469], [7.97, 3.16, 24.692], [3.468, 5.102, 15.443], [0.906, 6.399, 22.08], [3.526, 2.05, 23.139], [8.0, 8.958, 16.086], [1.063, 9.241, 15.837], [7.247, 1.688, 23.573], [2.871, 3.096, 20.593], [9.253, 10.068, 21.818], [7.372, 4.815, 23.788], [5.218, 6.837, 21.84], [1.878, 0.591, 18.061], [8.161, 8.201, 20.968], [1.529, 8.431, 22.87], [0.524, 10.363, 22.619], [5.636, 3.693, 18.59], [4.315, 8.745, 14.565], [1.366, 6.529, 16.344], [9.618, 4.911, 17.596], [8.572, 1.411, 18.74], [5.7, 2.624, 14.096], [2.757, 0.347, 11.913], [1.706, 9.882, 13.298], [9.08, 3.342, 16.668], [7.183, 1.544, 13.728], [5.144, 8.742, 17.633], [5.031, 9.52, 12.646], [1.204, 2.673, 14.306], [1.33, 8.067, 18.23], [6.518, 0.304, 12.302], [9.121, 1.322, 13.899], [5.979, 9.078, 15.742], [8.937, 8.294, 10.666], [6.989, 5.172, 18.154], [3.452, 5.547, 12.802], [8.507, 10.605, 11.98], [4.917, 10.768, 17.858], [7.085, 9.059, 18.054], [5.052, 2.456, 15.714]]}, "run_times": ["melt and quench of 2 cells with the learned potential PET-MAD, 64 runs (166 atoms): 2,485 to 5,979 s each on 4 vCPUs (AMD EPYC, Intel Xeon).", "r²SCAN relaxation, 128 runs (166 atoms): 150 to 1,558 s each on 16 vCPUs (AMD EPYC, Intel Xeon).", "HSE06 single point, 4 runs (166 atoms): 434 to 637 s each on 16 vCPUs (AMD EPYC)."]}